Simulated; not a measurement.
{"material": "amorphous Si₈₁Zr₁₉ oxynitride with 64% N", "family": "silicate glasses and oxynitrides", "design": {"base": "Si", "second": "Zr", "second_percent": 19, "third": null, "third_percent": 0, "fourth": null, "fourth_percent": 0, "nitrogen": 64}, "nominal_atomic_percent": {"N": 38.55, "O": 21.69, "Si": 32.2, "Zr": 7.55}, "method": "One cell of this glass, which learned potentials quenched from the melt and DFT then relaxed. One cell's values scatter about the glass's. Springs kept the hot anions from pairing. So fast a quench leaves more disorder than a real glass has, and the composition may really crystallise or unmix. VASP then calculated the cells in r²SCAN+rVV10 at one k-point, without spin. A cell counts as relaxed if no force is over 0.15 eV/Å. A learned potential proposes how the ions follow a strain or a field, and directions in which it slides are pinned. That can leave one cell's modulus a fifth too high. The moduli are Voigt's averages, an upper bound. Neighbours are counted within 1.32 times the cation's usual distance to its three nearest anions, and their means are over the cations. The mean bond length averages each kind of bond's median. The formation energy is from the elements' crystals and molecules, whose runs had their own cutoff and k-meshes, with no correction. The electrons' responses are plain r²SCAN's. The spectrum is of independent electrons on a finer mesh, with the empty bands raised by HSE06's shift. Tauc's line is fitted where α is 30,000 to 200,000 per cm, and no gap is given where it ends well below the cells' lowest transitions. The index is at 633 nm, from ε∞ in a finite field, with that spectrum's dispersion.", "check_against_measurements": {"summary": "Against measurements on dense films and bulk glasses of oxides and oxynitrides, this method's mean error, and its root-mean-square error in a change, were: density 1% low and 5% (45 cases); Young's modulus 18% low and 21% (29 cases); index 1% high and 3% (34 cases); dielectric constant κ 3% low and 37% (76 cases); Tauc gap 13% low and 23% (31 cases, and 1 with no value). Over amorphous materials of all sorts, they were 1% high and 2% for 50 bond lengths, and 1% high and 13% for 53 coordination numbers. No formation energy or thermal conductivity was compared.", "properties": {"density": {"bar": "met", "least_change_taken_as_resolved": "12%"}, "Young's modulus": {"bar": "missed, with an error in a change of 21% (23% among films), against a bar of 11% and 64% for predicting no change", "least_change_taken_as_resolved": "26%"}, "refractive index": {"bar": "missed, with an error in a change of 4.1% among films, against a bar of 3.5% and 19% for predicting no change", "least_change_taken_as_resolved": "7%"}, "dielectric constant κ": {"bar": "missed, with an error in a change of 37% (45% among films), against a bar of 15% and 90% for predicting no change", "least_change_taken_as_resolved": "45%"}, "Tauc gap": {"bar": "missed, with an error in a change of 23%, against a bar of 9% and 39% for predicting no change", "least_change_taken_as_resolved": "26%"}, "mean bond length": {"bar": "missed, with an error in a change of 2.7% among films, against a bar of 2% and 22% for predicting no change", "least_change_taken_as_resolved": "4%"}, "mean coordination number": {"bar": "missed, with an error in a change of 13% (15% among films), against a bar of 10% and 69% for predicting no change", "least_change_taken_as_resolved": "17%"}}}, "atoms_in_the_cell": {"N": 38, "O": 21, "Si": 32, "Zr": 7}, "density_g_per_cm3": 3.256, "youngs_modulus_gpa": 156.714, "mean_coordination": 4.256, "mean_bond_length_angstrom": 1.807, "formation_energy_ev_per_atom": -1.768, "static_dielectric_constant": 8.681, "refractive_index": 1.983, "tauc_gap_ev": 3.797, "bulk_modulus_gpa": 123.743, "shear_modulus_gpa": 60.793, "electronic_dielectric_constant": 3.794, "hse06_gap_between_levels_at_gamma_ev": 3.506, "failures": [], "structure_from_the_learned_potential": {"cubic_cell_side_angstrom": 10.72, "positions_angstrom": {"N": [[2.011, 6.491, 0.285], [7.621, 1.642, 7.698], [9.055, 7.779, 2.039], [1.153, 6.843, 6.377], [4.526, 6.246, 4.996], [6.327, 8.27, 1.765], [7.648, 3.206, 3.059], [0.972, 10.714, 4.366], [10.119, 5.81, 0.67], [2.894, 6.088, 8.215], [7.183, 7.024, 4.038], [6.884, 8.858, 8.946], [3.98, 2.032, 0.065], [8.143, 10.055, 0.631], [4.565, 7.427, 10.149], [8.735, 7.632, 7.166], [0.99, 6.96, 2.915], [3.873, 4.73, 10.538], [0.259, 8.041, 9.35], [9.876, 3.041, 4.902], [9.488, 5.461, 3.601], [10.304, 8.177, 4.895], [2.257, 10.07, 9.9], [6.3, 0.775, 2.0], [3.03, 1.164, 5.128], [2.937, 5.078, 2.755], [7.388, 5.657, 1.438], [5.99, 3.261, 0.839], [8.816, 3.9, 10.298], [10.255, 10.578, 8.929], [5.879, 3.499, 8.744], [4.1, 8.754, 7.746], [1.698, 10.235, 7.254], [0.529, 1.595, 6.652], [2.213, 1.991, 2.459], [3.631, 7.779, 2.135], [2.532, 8.264, 4.756], [6.295, 1.03, 9.806]], "O": [[0.344, 5.52, 8.846], [0.987, 3.591, 0.098], [7.979, 6.229, 9.413], [3.887, 3.724, 5.074], [7.734, 0.981, 4.515], [9.433, 10.166, 3.072], [9.678, 3.235, 7.463], [5.107, 1.874, 6.776], [3.91, 0.559, 8.572], [5.401, 1.962, 4.134], [5.049, 8.805, 4.282], [7.945, 5.056, 6.607], [0.097, 9.626, 0.879], [3.28, 10.275, 2.934], [9.581, 10.253, 5.933], [1.666, 1.758, 9.131], [10.09, 3.369, 2.069], [5.059, 9.807, 0.511], [1.284, 4.254, 6.666], [5.518, 4.776, 3.101], [5.994, 6.899, 7.812]], "Si": [[1.393, 5.601, 7.591], [5.645, 1.588, 0.608], [0.529, 6.549, 10.14], [8.427, 5.488, 0.085], [2.956, 1.013, 9.847], [6.637, 4.209, 2.082], [1.649, 0.539, 5.836], [2.344, 0.769, 3.516], [5.612, 7.307, 4.383], [2.419, 6.531, 2.004], [7.481, 7.169, 2.319], [10.234, 3.897, 0.55], [5.316, 8.125, 8.757], [5.972, 1.866, 8.201], [7.531, 7.39, 8.29], [3.539, 8.821, 3.53], [6.558, 9.935, 1.301], [9.376, 9.43, 1.617], [10.15, 6.485, 2.387], [4.136, 4.885, 3.96], [0.572, 9.567, 10.038], [4.374, 2.184, 5.358], [3.362, 6.158, 9.889], [3.036, 9.909, 8.299], [10.237, 9.834, 4.435], [0.742, 0.809, 8.169], [1.08, 7.434, 4.628], [6.817, 1.702, 3.407], [4.996, 3.625, 10.183], [9.288, 3.731, 3.459], [4.782, 8.217, 0.928], [0.105, 3.23, 6.302]], "Zr": [[2.6, 3.472, 1.312], [8.852, 1.447, 6.052], [10.487, 8.574, 7.198], [7.968, 3.867, 8.286], [3.377, 7.262, 6.476], [7.93, 10.635, 9.336], [8.665, 6.391, 5.378]]}}, "structure_relaxed_by_dft": {"cubic_cell_side_angstrom": 10.705, "positions_angstrom": {"N": [[2.007, 6.478, 0.289], [7.614, 1.625, 7.695], [9.048, 7.776, 2.031], [1.149, 6.822, 6.354], [4.527, 6.243, 4.977], [6.318, 8.255, 1.767], [7.638, 3.194, 3.054], [0.962, 0.001, 4.359], [10.107, 5.809, 0.662], [2.882, 6.09, 8.208], [7.188, 7.021, 4.037], [6.872, 8.824, 8.938], [3.986, 2.02, 0.084], [8.131, 10.034, 0.62], [4.553, 7.41, 10.139], [8.722, 7.62, 7.149], [0.992, 6.951, 2.918], [3.865, 4.716, 10.514], [0.255, 8.04, 9.344], [9.852, 3.055, 4.903], [9.473, 5.455, 3.579], [10.291, 8.176, 4.895], [2.256, 10.065, 9.888], [6.301, 0.769, 1.991], [3.025, 1.162, 5.107], [2.926, 5.063, 2.758], [7.38, 5.651, 1.437], [6.004, 3.259, 0.824], [8.806, 3.89, 10.289], [10.248, 10.573, 8.937], [5.867, 3.482, 8.721], [4.093, 8.743, 7.738], [1.694, 10.225, 7.252], [0.538, 1.596, 6.643], [2.171, 1.986, 2.436], [3.636, 7.762, 2.15], [2.534, 8.256, 4.765], [6.292, 1.013, 9.792]], "O": [[0.336, 5.52, 8.825], [0.991, 3.589, 0.095], [7.94, 6.179, 9.378], [3.887, 3.722, 5.077], [7.696, 0.961, 4.522], [9.395, 10.162, 3.073], [9.66, 3.22, 7.472], [5.122, 1.86, 6.741], [3.917, 0.576, 8.563], [5.373, 1.967, 4.088], [5.049, 8.812, 4.301], [7.925, 5.046, 6.596], [0.104, 9.628, 0.894], [3.272, 10.259, 2.919], [9.566, 10.248, 5.932], [1.676, 1.769, 9.128], [10.082, 3.368, 2.065], [5.051, 9.789, 0.507], [1.28, 4.242, 6.662], [5.507, 4.768, 3.09], [5.967, 6.881, 7.78]], "Si": [[1.389, 5.596, 7.57], [5.649, 1.583, 0.603], [0.53, 6.547, 10.123], [8.412, 5.478, 0.084], [2.96, 1.012, 9.853], [6.631, 4.203, 2.076], [1.652, 0.535, 5.828], [2.332, 0.765, 3.498], [5.617, 7.311, 4.374], [2.415, 6.52, 2.009], [7.479, 7.161, 2.322], [10.222, 3.897, 0.547], [5.304, 8.109, 8.749], [5.962, 1.848, 8.185], [7.508, 7.364, 8.259], [3.538, 8.813, 3.538], [6.551, 9.915, 1.298], [9.358, 9.423, 1.616], [10.141, 6.487, 2.381], [4.132, 4.882, 3.958], [0.573, 9.562, 10.037], [4.37, 2.177, 5.336], [3.355, 6.145, 9.876], [3.041, 9.905, 8.29], [10.216, 9.826, 4.427], [0.743, 0.822, 8.169], [1.081, 7.428, 4.629], [6.804, 1.693, 3.395], [4.998, 3.628, 10.162], [9.273, 3.726, 3.454], [4.773, 8.2, 0.931], [0.097, 3.223, 6.3]], "Zr": [[2.597, 3.468, 1.311], [8.823, 1.445, 6.04], [10.462, 8.571, 7.183], [7.955, 3.876, 8.285], [3.394, 7.246, 6.47], [7.925, 10.605, 9.319], [8.669, 6.361, 5.361]]}}, "run_times": ["melt and quench on the learned potential PET-MAD-S 1.6 (with VASP's single points, to correct its pressure), 6 runs (98 to 103 atoms): 3,324 to 7,397 s each on 4 vCPUs (AMD EPYC, Intel Xeon).", "r²SCAN+rVV10 relaxation in VASP, 6 runs (98 to 103 atoms): 235 to 443 s each on 16 vCPUs (AMD EPYC, Intel Xeon).", "r²SCAN response to a field in VASP, 4 runs (98 to 103 atoms): 933 to 1,593 s each on 16 vCPUs (AMD EPYC).", "r²SCAN+rVV10 force constants in VASP, 4 runs (98 to 103 atoms): 366 to 586 s each on 16 vCPUs (AMD EPYC, Intel Xeon).", "r²SCAN+rVV10 elastic constants in VASP, 6 runs (98 to 103 atoms): 565 to 1,514 s each on 16 vCPUs (AMD EPYC, Intel Xeon).", "HSE06 levels in VASP, 4 runs (98 to 103 atoms): 94 to 191 s each on 16 vCPUs (Intel Xeon).", "r²SCAN optical spectrum in VASP, 4 runs (98 to 103 atoms): 366 to 801 s each on 16 vCPUs (AMD EPYC, Intel Xeon)."]}